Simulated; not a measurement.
{"formula": "Ti3Sn", "space_group": "Pm-3m", "property": "Mössbauer parameters", "of": {"nucleus": "119Sn"}, "method": {"name": "r²SCAN", "program": "dft", "known_error": "In our tests its isomer shifts missed 27 measured ones by 0.12 mm/s on average, and its splittings were typically a quarter off, and too large for tin(II)."}, "notes": ["The parameters are for atoms at rest.", "The hyperfine field rests on the calculated magnetic order, leaves out its orbital and dipolar parts, and isn't given as a value. At Sb in Pd₂MnSb it was 15% too large (Phys. Rev. C 13, OSTI 7362589).", "The isomer shift is against CaSnO₃ or SnO₂, from the density at the nucleus by a straight line that is fitted to measured shifts. How well it ranks similar crystals hasn't been tested.", "The values leave out spin–orbit coupling.", "The remaining notes are on the crystal's structure and ground state.", "A real form can lie above another if it is made at high pressure or temperature. DFT can also misrank two forms, as r²SCAN puts rutile above anatase, and hcp Co above bcc.", "r²SCAN can give a metal moments that are too large, or that the real one lacks, and can choose the wrong order."], "caution": "The crystal's structure or ground state is in some doubt; see the notes after the results.", "structure": {"cell": {"a": 4.192}, "sites": [["Ti", "3c", 0, 0.5, 0.5], ["Sn", "1a", 0, 0, 0]], "relaxed_in": "r²SCAN", "starting_structure": "a calculated one from the Materials Project"}, "values": {"sites": {"Sn": {"isomer_shift_mm_per_s": 1.47, "quadrupole_splitting_mm_per_s": 0, "contact_hyperfine_field_T": null}}}, "ground_state": {"method": "r²SCAN", "program": "dft", "energy_above_hull_meV_per_atom": 41, "magnetic_order": "ferromagnetic"}, "notes_on_the_results": {"notes": ["At Sn the calculation gives a contact hyperfine field of −33.8 T, counted as positive along the crystal's net spin moment.", "By Löwdin's projections, Sn's valence shell holds 1.37 s and 3.48 p electrons. These counts move charge from anions to cations, so they compare only between sites with like neighbours, and to about 0.03 electron. In a few test crystals an s electron was worth about +3.6 mm/s of shift, and a p electron −0.4.", "The remaining notes are on the crystal's structure and ground state.", "The crystal lies 41 meV per atom above another structure of this formula, one built by analogy in space group Pm-3n."]}, "run_times": {"this_property": ["r²SCAN single point with electric field gradients (4 atoms, 13,718 k-points, spin-polarised): 20 s on 16 vCPUs (AMD EPYC).", "r²SCAN single point with electric field gradients (4 atoms, 5,488 k-points, spin-polarised): 76 s on 4 vCPUs (Intel Xeon).", "r²SCAN single point (4 atoms, 3,456 k-points, spin-polarised): 47 s on 4 vCPUs (Intel Xeon).", "Together these used 14 vCPU-minutes."]}}